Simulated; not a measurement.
{"step": "SiF* + H* → HF* + Si*", "face": "δ-Ni₂Si(100)", "about": "Part of a network of reactions for the thermal atomic layer deposition of Ni2Si on itself. The slab was cut from the crystal at rev-vdW-DF2's lattice (a = 5.016, b = 3.715, c = 7.040 Å), and is 6.9 Å thick, with its lowest 44% of atoms held and Ni outermost. In rev-vdW-DF2 it had the lowest surface energy, by only 1 to 3%, of 57 endings of 9 low-index faces that aren't polar, each in its smallest cell, at chemical potentials midway between those of the film's equilibria with its two neighbouring solids. In rev-vdW-DF2's tests of this slab with Cl, CO and an adatom, a finer k-mesh than the energies' moved an energy of adsorption by up to 0.007 eV (0.5%), a wider cell (where the site was the same) by 0.009 eV (0.7%), and more held layers by 0.07 eV (5.0%), where the percentages are of those energies' mean size. The film is taken to be this form of the crystal, though it may grow in another, or be amorphous.", "method": "Plane-wave PAW DFT in our DFT code. rev-vdW-DF2 made the structures and vibrations, from starts that learned potentials proposed, and r²SCAN+rVV10, optB88-vdW and RPBE are single points on those structures. optB88-vdW is close kin to rev-vdW-DF2, so their agreement shows little, and RPBE has no dispersion, so it binds large fragments too weakly. A star marks what is adsorbed. Each fragment is alone in its cell on a clean face, where a film that grows is crowded and rough. Energies are electronic, with no zero-point energy unless they say so. The slab is Ni48Si24, with its lowest 32 atoms held, in a cell of 1.05 nm² by 22.5 Å, with a dipole correction. Its k-mesh is 2×2 shifted for structures and 3×3 for energies, which are extrapolated from a Gaussian smearing of 0.2 eV. Each energy had a search for lower electronic states. rev-vdW-DF2's also tested for a magnet, and the other methods have spin only where it found one. Wavenumbers are with the slab held still, so by the reduced mass the stretch of a bond to one of its atoms is too low, by up to about half where that atom is much the lighter. Reactants and products are each at their lowest found, and apart, from runs that aren't among those timed here. Atoms count as bonded within 1.22 times the sum of their covalent radii plus 0.1 Å, and hollows of different stacking aren't told apart.", "search": "The learned potential PET-MAD began 18 scans and 40 guesses with the bonds half made, and refined the lowest, which it also tried at 24 other places. Another learned potential climbed from 32 copies of the lowest tops. DFT tried 2 of the lowest paths, and a lower one may exist. Moves between sites and conformers are taken to be faster than the step. One calculator jumped between all these structures, which is the likely cause of any warning on its trajectory's energy.", "known_errors": ["Against 15 barriers of small molecules on Ru, Rh, Ir and NiAl, derived from measurements (three are those of functionals that match molecular beams, one of them RPBE), the mean absolute error was 0.41 eV (46% of the mean size) in rev-vdW-DF2, 0.50 (55%) in r²SCAN+rVV10, 0.35 (39%) in optB88-vdW and 0.16 (18%) in RPBE. On average rev-vdW-DF2 put the 7 from the gas 0.56 eV (77%) too low, the 5 splittings on the surface 0.29 eV (31%) too low and the 3 recombinations 0.28 eV (22%) too high. In rev-vdW-DF2, 29 differences between them of over 0.2 eV (0.87 on average) were 58% off, and 86% had the right sign. So rev-vdW-DF2 missed our pass mark (0.2 eV and 25%, with differences under 50% off and 85% right in sign). RPBE met it. Trends between faces are barely tested. No measured case had a halogen, a precursor or a large ligand, or was on Mo or a silicide.", "A random 162 steps were searched again on PET-MAD alone, about three times as hard and from another seed. In rev-vdW-DF2 its top was over 0.1 eV lower (about 14% of a typical barrier) in 24, and that much higher in 11. Only 10 of the lower ones were converged saddles that lead to the products, and those were at most 0.5 eV lower.", "As a test of the program alone, VASP made r²SCAN+rVV10 single points on the same structures for 1099 steps of smaller fragments without spin. Its barriers differed from our DFT code's by a mean 0.004 eV (0.6% of their mean size), and by at most 0.03."], "outcome": "The top is a saddle that was converged on DFT's forces, with a negative curvature along its mode. DFT relaxations from its two sides gave the structures before and after it. Those could stop at 0.05 eV/Å, so either may be a shelf and no true minimum.", "top_above_the_reactants_eV": {"rev-vdW-DF2": 1.77, "r²SCAN+rVV10": 1.83, "optB88-vdW": 1.83, "RPBE": 2.05, "range": "0.28 eV, 15% of their mean size (0.06 eV without RPBE)"}, "reaction_energy_eV": {"rev-vdW-DF2": 1.29, "r²SCAN+rVV10": 1.34, "optB88-vdW": 1.3, "RPBE": 1.3, "range": "0.05 eV, 4% of their mean size (0.05 eV without RPBE)", "signs": "agree"}, "rates": {"about": "By transition-state theory, at kT/h over the highest in free energy of the top and the two sides, with no tunnelling, diffusion or count of equivalent paths. Where two fragments meet, a constant is per site, and is to be multiplied by both coverages. The adsorbate's atoms vibrate harmonically on a rigid slab, with imaginary modes and those under 50 cm⁻¹ raised to that, which understates the entropy of what is loosely bound.", "°C": [200, 300, 400], "forward": {"rev-vdW-DF2_zero_point_change_to_the_top_eV": -0.08, "rev-vdW-DF2_prefactor_over_the_top_at_300_°C_per_s": "3.9e+12", "log10_rate_constant_per_s": {"rev-vdW-DF2": [-5.5, -2.3, 0.0], "r²SCAN+rVV10": [-6.1, -2.8, -0.5], "optB88-vdW": [-6.1, -2.8, -0.5], "RPBE": [-8.4, -4.7, -2.1], "range": [2.9, 2.4, 2.1], "range_without_RPBE": [0.6, 0.5, 0.5]}}, "backward": {"rev-vdW-DF2_zero_point_change_to_the_top_eV": -0.14, "rev-vdW-DF2_prefactor_over_the_top_at_300_°C_per_s": "6.3e+11", "log10_rate_constant_per_s": {"rev-vdW-DF2": [8.1, 8.7, 9.2], "r²SCAN+rVV10": [8.0, 8.7, 9.1], "optB88-vdW": [7.6, 8.3, 8.9], "RPBE": [5.3, 6.4, 7.2], "range": [2.8, 2.3, 2.0], "range_without_RPBE": [0.5, 0.4, 0.3]}}}, "in_rev-vdW-DF2": {"apart": {"SiF*": "Si to 4 Ni and 1 Si", "H*": "H to 2 Ni", "HF*": "no bond to the slab", "Si*": "Si to 4 Ni and 1 Si"}, "along_the_path": {"before": {"eV_against_the_top_on_the_structures_mesh": -1.63, "parting_F1–Si2_Å": 1.62, "forming_F1–H3_Å": 3.17, "bonded": "Si to 3 Ni and 1 Si; H to 1 Ni and 1 Si"}, "top": {"eV_against_the_top_on_the_structures_mesh": 0.0, "parting_F1–Si2_Å": 1.98, "forming_F1–H3_Å": 1.17, "bonded": "Si to 3 Ni and 1 Si"}, "after": {"eV_against_the_top_on_the_structures_mesh": -0.39, "parting_F1–Si2_Å": 3.06, "forming_F1–H3_Å": 0.95, "bonded": "Si to 3 Ni and 1 Si"}}, "at_the_top": {"bonds_to_the_slab_Å": {"Si2–Ni(s)": [2.23, 2.25, 2.49], "Si2–Si(s)": [2.79]}, "own_bonds_Å": {"F1–Si2": 1.98, "F1–H3": 1.17}, "bader_charge_e": 0.34, "bader_charges_e": {"F1": -0.77, "Si2": 0.72, "H3": 0.39}, "work_function_eV": {"clean": 4.95, "with_it": 5.11}, "d_band_centre_of_the_bonded_atoms_when_clean_eV": -1.52, "largest_move_of_a_slab_atom_Å": 0.17, "wavenumbers_cm-1": "948i 110 141 216 247 296 503 654 822", "structure_Å": "F1 0.00 0.00 1.60; Si2 1.13 1.54 1.08; H3 0.01 -0.85 0.79; Ni(s) 1.00 1.44 -1.41; Si(s) 2.56 3.09 -0.75; Ni(s) 0.30 3.37 0.06; Ni(s) 2.98 0.86 0.02"}}, "notes_on_the_results": {"doubts": ["Si* moves an atom of the slab by 0.76 Å, so it doesn't simply lie on the face as that was cut."]}, "run_times": ["a search for a fragment's poses with the learned potential PET-MAD (74 atoms): 157 s on 16 vCPUs (AMD EPYC).", "a search for a step's saddles with the learned potential PET-MAD (75 atoms): 1,306 s on 16 vCPUs (AMD EPYC).", "rev-vdW-DF2 search for a saddle and its ends in our DFT code, with the learned potential PET-MAD choosing the steps (75 atoms): 1,039 s on 16 vCPUs (Intel Xeon).", "rev-vdW-DF2 relaxation of a slab in our DFT code (72 atoms): 23 s on 16 vCPUs (AMD EPYC).", "rev-vdW-DF2 single point on a slab in our DFT code, with a search for lower electronic states, 3 runs (72 to 75 atoms): 21 to 363 s each on 16 vCPUs (AMD EPYC, Intel Xeon).", "r²SCAN+rVV10 single point on a slab in our DFT code, with a search for lower electronic states, 2 runs (72 to 75 atoms): 89 to 110 s each on 16 vCPUs (AMD EPYC).", "optB88-vdW single point on a slab in our DFT code, with a search for lower electronic states, 2 runs (72 to 75 atoms): 32 to 53 s each on 16 vCPUs (AMD EPYC).", "RPBE single point on a slab in our DFT code, with a search for lower electronic states, 2 runs (72 to 75 atoms): 26 to 46 s each on 16 vCPUs (AMD EPYC, Intel Xeon).", "searches for saddles and their ends with a learned potential, and not DFT (75 atoms): 8 s on one shared H100.", "rev-vdW-DF2 force constants of an adsorbate by finite differences in our DFT code (75 atoms): 177 s on 16 vCPUs (AMD EPYC)."]}